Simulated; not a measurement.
{"formula": "C7H9CoNO7", "space_group": "P-1", "property": "magnetic ground state among collinear orders", "method": {"name": "r²SCAN+U+rVV10 (U = 2.3 eV on Co)", "program": "dft", "known_error": "On oxides and halides with a U in our tests, it told rightly whether a magnet has a net moment or is an antiferromagnet in 158 of 184, missed measured ordered moments by 0.3 μB on average, and gave an order to 10 of 11 that really have none. Its competing phases and elements may have used any of our builds. Put on one zero, their energies agreed within 0.13 meV per atom in nine of ten, but about one magnetic run in fifty ended in another state."}, "notes": ["The moments are spins alone, and a site's is that within a sphere whose radius is about 0.4 of its atom's shortest bond.", "In our tests on oxides, the gap in r²SCAN with a U missed measured ones by 0.5 eV on average, and was about as often too wide as too narrow."], "caution": "Some of these results are doubtful; see the notes after them.", "structure": {"cell": {"a": 7.023, "b": 7.882, "c": 8.906, "alpha": 75.78, "beta": 67.14, "gamma": 76.16}, "sites": [["N", "2i", 0.2193, 0.042, 0.2123], ["H", "2i", -0.0006, 0.8051, 0.4698], ["H", "2i", 0.121, 0.5458, 0.1181], ["H", "2i", 0.1233, 0.9033, 0.092], ["H", "2i", 0.1782, 0.6438, 0.4854], ["H", "2i", 0.2293, 0.4493, 0.2528], ["H", "2i", 0.2969, 0.3455, 0.4948], ["H", "2i", 0.3511, 0.1668, 0.317], ["H", "2i", 0.4326, 0.6647, 0.0574], ["H", "2i", 0.4746, 0.4492, 0.3556], ["Co", "2i", 0.0231, 0.7407, 0.7798], ["C", "2i", 0.2354, 0.357, 0.8503], ["C", "2i", 0.2435, 0.9045, 0.1394], ["C", "2i", 0.2811, 0.0385, 0.706], ["C", "2i", 0.3702, 0.0519, 0.2638], ["C", "2i", 0.415, 0.7708, 0.1215], ["C", "2i", 0.4292, 0.2198, 0.8223], ["C", "2i", 0.4505, 0.0738, 0.7517], ["O", "2i", 0.0645, 0.3065, 0.9467], ["O", "2i", 0.0977, 0.7529, 0.5287], ["O", "2i", 0.1951, 0.1616, 0.6223], ["O", "2i", 0.1927, 0.4324, 0.1619], ["O", "2i", 0.24, 0.883, 0.7608], ["O", "2i", 0.2579, 0.5129, 0.7759], ["O", "2i", 0.323, 0.4512, 0.4078]], "relaxed_in": "r²SCAN+U+rVV10 (U = 2.3 eV on Co)", "starting_structure": "a measured one from the Crystallography Open Database"}, "values": {"magnetic_order": "ferromagnetic", "kind_of_order_is_decided_in_this_method": false, "net_moment_μB_per_formula_unit": 3.0, "magnetisation_T": 0.16, "site_moments_μB": {"Co": 2.61}, "list_of_orders": [{"order": "spins opposed in none of the Co–Co pairs at 4.71 Å, none at 5.68 Å, all at 6.20 Å and all at 7.02 Å", "energy_meV_per_magnetic_atom": -0.1}, {"order": "spins opposed in none of the Co–Co pairs at 4.71 Å, all at 5.68 Å, all at 6.20 Å and all at 7.02 Å", "energy_meV_per_magnetic_atom": -0.1}, {"order": "spins opposed in none of the Co–Co pairs at 4.71 Å, all at 5.68 Å, all at 6.20 Å and none at 7.02 Å", "energy_meV_per_magnetic_atom": -0.1}, {"order": "spins opposed in none of the Co–Co pairs at 4.71 Å, none at 5.68 Å, all at 6.20 Å and none at 7.02 Å", "energy_meV_per_magnetic_atom": -0.1}, {"order": "parallel spins", "energy_meV_per_magnetic_atom": 0}, {"order": "spins opposed in all of the Co–Co pairs at 4.71 Å, all at 5.68 Å, none at 6.20 Å and all at 7.02 Å", "energy_meV_per_magnetic_atom": 0.2}]}, "ground_state": {"method": "r²SCAN+U+rVV10", "program": "dft", "energy_above_hull_meV_per_atom": 128}, "notes_on_the_results": {"notes": ["By their coarse meshes of k-points, the list's energies can be several meV off.", "The lowest orders that were compared lie within 1 meV per magnetic atom of each other, so in this method the crystal would order only below about 10 K, if at all, unless other pairs of spins couple more strongly.", "The magnetic order is undecided, since the lowest states are too close to rank with confidence. One of them has opposed spins and no net moment, and the values are for another.", "No state is clearly lower than this one, of those found from 17 collinear starts. The list's distances and energies, per Co, are from rougher runs with fewer k-points, on the structure relaxed from parallel spins. With the full k-points, and relaxed only where that promised a gain, the best other state lies 0.1 meV per Co lower. That is so slight that parallel spins are shown by convention. The gap depends on the order: in r²SCAN+U+rVV10 and on the same k-points, another state, with opposed spins and no net moment, has a gap that is 0.11 eV wider. The list leaves out further states, from 0.0 up.", "The electrons with a U may settle in several states, and this is the lowest that a search found in this cell."]}}